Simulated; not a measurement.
{"formula": "YInS3", "space_group": "Ama2", "property": "relaxed structure and formation energy", "method": {"name": "r²SCAN+rVV10", "program": "dft", "known_error": "On layered crystals in our tests, it missed measured formation enthalpies by 0.08 eV per atom and volumes by 1.9% on average. Its competing phases and elements may have used any of our builds. Put on one zero, their energies agreed within 0.13 meV per atom in nine of ten, but about one magnetic run in fifty ended in another state."}, "notes": ["The hull is built from a list of measured and predicted phases of these elements, in the same method. Most of those were relaxed by a learned potential and then loosely by DFT, which in a few left the potential's cell as it was.", "In our tests the cohesive energies of 22 transition metals missed by 0.4 eV per atom on average, and a compound carries its elements' errors in proportion.", "A label such as S1 counts that element's sites, in the structure's order.", "The formation energy is relative to hcp Y (ferromagnetic in r²SCAN+rVV10, unlike the real metal; the moments lower that metal by about 40 meV per Y atom), fcc In and orthorhombic S₈.", "The gap in r²SCAN+rVV10 is typically 20 to 30% too narrow, by our tests."], "caution": "Some of these results are doubtful; see the notes after them.", "values": {"formation_energy_eV_per_atom": -1.533, "energy_above_hull_meV_per_atom": 71, "cohesive_energy_eV_per_atom": 4.78, "band_gap_eV": 2.43, "gap_is_direct": true, "least_direct_gap_eV": 2.43, "density_g_per_cm3": 3.67, "volume_Å3_per_atom": 27.15, "magnetic_order": "none", "dimensions_of_bonding": 2, "is_polar": true, "nearest_neighbours_Å": {"In–S": 2.41, "Y–S": 2.69}, "neighbours": {"Y": "6 S at 2.69 to 2.80 Å [YS₆ octahedron, angles 84 to 98°]", "In": "4 S (1 at 2.41, 2 at 2.48 and 1 at 2.56 Å) [InS₄ tetrahedron, angles 97 to 124°]", "S1": "2 In at 2.48 Å (110° apart) and 1 Y at 2.77 Å", "S2": "1 In at 2.56 Å and 3 Y (1 at 2.74 and 2 at 2.80 Å)", "S3": "1 In at 2.41 Å and 2 Y at 2.69 Å"}, "shortest_distances_of_other_pairs_Å": {"Y–In": 3.7}, "lowest_mixture_of_other_formulas": [{"formula": "Y3InS6", "space_group": "Pnnm", "share_of_atoms": 0.667, "formation_energy_eV_per_atom": -2.021, "structure_is_from": "the Materials Project"}, {"formula": "In2S3", "space_group": "I4_1/amd", "share_of_atoms": 0.333, "formation_energy_eV_per_atom": -0.772, "structure_is_from": "the Materials Project"}], "energy_above_that_mixture_meV_per_atom": 71}, "structure": {"cell": {"a": 4.044, "b": 20.574, "c": 6.527}, "sites": [["Y", "4b", 0.25, 0.1706, 0], ["In", "4b", 0.25, 0.3838, 0.0576], ["S", "4b", 0.25, 0.0697, 0.7198], ["S", "4b", 0.25, 0.2763, 0.2554], ["S", "4b", 0.25, 0.3911, 0.6892]], "relaxed_in": "r²SCAN+rVV10", "before_relaxation": {"source": "a guess, made by putting other elements into a known structure and scaling its cell", "space_group": "Ama2", "cell": {"a": 3.914, "b": 22.595, "c": 6.453}, "sites": [["Y", "4b", 0.25, 0.1753, 0], ["In", "4b", 0.25, 0.375, 0.0671], ["S", "4b", 0.25, 0.0822, 0.7105], ["S", "4b", 0.25, 0.2806, 0.2314], ["S", "4b", 0.25, 0.3788, 0.7155]]}}, "notes_on_the_results": {"notes": ["DFT reaches this structure both by itself and after a learned potential has taken the relaxation's first steps. No distortion of lower symmetry was looked for, except any that an order of spins or orbitals brings, so the crystal may be unstable against one.", "In a separate calculation of its elastic constants at 0 K, a strain lowered the structure's energy, so it came out mechanically unstable. These values are for it undistorted.", "Through its 6 S, Y shares edges with 2 Y and 2 In, and corners with 4 Y (Y–S–Y 131°) and 3 In. Through its 4 S, In shares edges with 2 Y, and corners with 3 Y and 2 In (In–S–In 110°).", "The strongest bonds, judged by their lengths, form layers, and the shortest contact between those is S–S at 3.51 Å.", "Another structure of this formula, one from Alexandria in space group P2_1/m, lies 10 meV per atom above the crystal.", "No moments survive from a start with parallel spins.", "The band gap is direct, at Γ."]}, "run_times": {"relaxation_and_ground_state": ["The learned potential PET-MAD, first guess at the structure, which DFT may not use (10 atoms): 17 s on 4 vCPUs (AMD EPYC).", "r²SCAN+rVV10 single point, 2 runs (10 atoms, 36 k-points, spin-polarised): 16 to 19 s each on 4 vCPUs (AMD EPYC).", "r²SCAN+rVV10 relaxation, 3 runs (10 atoms): from 16 s (25 k-points, 5 steps) to 22 s (36 k-points, 8 steps) on 4 vCPUs (AMD EPYC), summing to 56 s.", "r²SCAN+rVV10 relaxation (10 atoms, 144 k-points, 2 steps): 9 s on 16 vCPUs (AMD EPYC).", "r²SCAN+rVV10 single point with band energies (10 atoms, 36 k-points, bands at 61 k-points): 8 s on 16 vCPUs (AMD EPYC).", "r²SCAN+rVV10 single point with band energies, 2 runs (10 atoms, 36 k-points): 10 s (bands at 9 k-points) and 10 s (bands at 7 k-points) on 4 vCPUs (AMD EPYC).", "Together these used 13 vCPU-minutes."]}}